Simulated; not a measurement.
{"formula": "Ca3SiO", "space_group": "Pnma", "property": "Seebeck coefficient against doping and temperature", "of": {"carriers": "holes"}, "method": {"name": "Boltzmann equation at a constant relaxation time, on r²SCAN's bands with spin–orbit coupling", "program": "The DFT code and BoltzTraP2 26.3.1", "known_error": "In our tests on 18 doped crystals with gaps under 1 eV in r²SCAN, it missed 76 measured coefficients by 24 μV/K in the median, and nine in ten by under 100. Our checks add no k-points between the lines that a note describes, so a value can occasionally be off by several times what they show, above all where many bands cross near an edge, as in a supercell."}, "notes": ["Each mass is that of one parabolic band with as many holes and the same conductivity or Seebeck coefficient. Those are of the holes alone, and count the undoped crystal's own among them.", "The values without an axis are for grains of all orientations side by side.", "While one sign of carrier conducts, the coefficient depends on how the relaxation time changes with energy, and not on its length. The second set of values has scattering in proportion to the density of states, which in doped crystals missed measurements by more, nearly always falling short, and sometimes had the wrong sign.", "The highest power factor is sought among the dopings of 10¹⁷ to 10²¹ per cm³ that give the coefficient the carriers' own sign, and leave the Fermi level within 0.5 eV of the gap.", "Doping only moves the Fermi level in the static crystal's bands, which is crude at 10²¹ per cm³. Phonon drag and polarons are left out, and whether the crystal can be so doped or so heated isn't calculated."], "caution": "Some of these results are doubtful; see the notes after them.", "structure": {"cell": {"a": 6.638, "b": 9.396, "c": 6.656}, "sites": [["Ca", "4c", -0.0016, 0.25, 0.035], ["Ca", "8d", 0.2366, 0.5177, 0.2634], ["Si", "4c", 0.0055, 0.25, 0.5009], ["O", "4a", 0, 0, 0]], "relaxed_in": "r²SCAN", "starting_structure": "a measured one from the Crystallography Open Database"}, "values": {"net_doping_per_cm3": [1e+18, 1e+19, 1e+20, 1e+21], "seebeck_coefficient_microvolt_per_K": {"300 K": [393, 210, 73, 24], "600 K": [249, 299, 136, 48], "900 K": [81, 246, 186, 72]}, "seebeck_coefficient_with_scattering_by_density_of_states_microvolt_per_K": {"300 K": [297, null, 30, -7], "600 K": [null, 218, 70, -11], "900 K": [9, 148, 105, -8]}, "seebeck_coefficient_by_axis_microvolt_per_K": {"a": {"300 K": [390, 210, 75, 25], "600 K": [242, 301, 139, 49], "900 K": [75, 244, 189, 74]}, "b": {"300 K": [null, null, 72, 24], "600 K": [null, null, 134, 47], "900 K": [null, null, 184, 70]}, "c": {"300 K": [396, 212, 73, 24], "600 K": [254, 300, 136, 48], "900 K": [85, 247, 186, 71]}}, "conductivity_over_relaxation_time_1e18_per_ohm_m_s": {"300 K": [null, null, 14, 74], "600 K": [0.26, 1.4, 13, 71], "900 K": [1.2, 1.7, 11, 66]}, "conductivity_over_relaxation_time_by_axis_1e18_per_ohm_m_s": {"a": {"300 K": [0.15, 1.5, 13, 75], "600 K": [0.25, 1.4, 12, 72], "900 K": [1.2, 1.7, 11, 66]}, "b": {"300 K": [null, null, 14, 74], "600 K": [null, null, 13, 70], "900 K": [null, null, 11, 65]}, "c": {"300 K": [0.16, 1.6, 14, 74], "600 K": [0.26, 1.4, 13, 71], "900 K": [1.2, 1.7, 11, 65]}}, "undoped_seebeck_coefficient_microvolt_per_K": {"300 K": -36, "600 K": 36, "900 K": 51}, "undoped_seebeck_coefficient_with_scattering_by_density_of_states_microvolt_per_K": {"300 K": null, "600 K": -39, "900 K": -13}, "undoped_seebeck_coefficient_by_axis_microvolt_per_K": {"a": {"300 K": -48, "600 K": 25, "900 K": 44}, "b": {"300 K": null, "600 K": null, "900 K": null}, "c": {"300 K": null, "600 K": 42, "900 K": 54}}, "undoped_conductivity_over_relaxation_time_1e18_per_ohm_m_s": {"300 K": null, "600 K": 0.22, "900 K": 1.2}, "undoped_conductivity_over_relaxation_time_by_axis_1e18_per_ohm_m_s": {"a": {"300 K": 0.0029, "600 K": 0.21, "900 K": 1.1}, "b": {"300 K": null, "600 K": null, "900 K": null}, "c": {"300 K": 0.0029, "600 K": 0.22, "900 K": 1.2}}, "undoped_carriers_of_each_sign_per_cm3": {"300 K": 8700000000000000.0, "600 K": 7.8e+17, "900 K": 5.1e+18}, "fermi_level_below_the_valence_band_top_eV": {"300 K": [-0.04, 0.03, 0.16, 0.46], "600 K": [-0.13, -0.03, 0.14, 0.45], "900 K": [-0.16, -0.1, 0.1, 0.42]}, "conductivity_mass_in_electron_masses": {"300 K": [null, null, 0.2, 0.38], "600 K": [0.2, 0.2, 0.22, 0.4], "900 K": [0.23, 0.23, 0.25, 0.43]}, "seebeck_mass_in_electron_masses": {"300 K": [0.46, 0.49, 0.54, 0.81], "600 K": [0.52, 0.53, 0.57, 0.81], "900 K": [0.58, 0.58, 0.62, 0.82]}, "highest_power_factor_over_relaxation_time_1e10_W_per_m_K2_s": {"300 K": null, "600 K": 23, "900 K": 42}, "doping_at_that_power_factor_per_cm3": {"300 K": null, "600 K": 1e+20, "900 K": 2e+20}, "seebeck_coefficient_at_that_power_factor_microvolt_per_K": {"300 K": null, "600 K": 132, "900 K": 135}, "gap_of_these_bands_eV": 0.32}, "ground_state": {"method": "r²SCAN", "program": "dft", "energy_above_hull_meV_per_atom": 0, "magnetic_order": "none"}, "notes_on_the_results": {"notes": ["The undoped crystal's own electrons and holes change the coefficient by 10 μV/K or more up to 10¹⁸ per cm³ at 600 K and up to 10¹⁹ at 900 K, and the second set's often at heavier doping and lower temperature too. Those values hang on the gap, and on giving electrons and holes the same relaxation time. r²SCAN usually makes a gap too narrow. HSE06 gives these bands a gap of 0.62 eV.", "The bands have a gap of 0.32 eV, against a gap of 0.33 eV without spin–orbit coupling.", "Within 0.3 eV of their top, the valence bands have maxima at Γ (one valley, shared by 2 bands) and at Γ (one valley, 0.04 eV lower).", "The sums count the calculated bands' states within 1.2 eV of the band edges, with BoltzTraP2's limit on the Fermi function's argument (fd._FD_XMAX) set to 60. For the second set, our script finds the mean squared velocity at each energy in bins of 0.005 meV, on up to eight randomly shifted k-meshes.", "BoltzTraP2 interpolated the bands from 808 k-points that symmetry leaves distinct, and misses further points near the edges by about 2 meV. The crystal's lattice planes lie up to 9.4 Å apart, so each k-point near a band edge was put on a line of 12 across the zone, at right angles to those planes. As a check, the sums were repeated with lines of half as many, and with a Fourier series that is smoother from one line to the next, each time with other random shifts. That changes the given tables of Seebeck coefficients and conductivities by 5% or less, with a coefficient's size taken as at least 86 μV/K and at most 500. Any that it changes by over 5%, or doesn't give, is null, as is an axis's coefficient wherever its conductivity is. So is any mass or power factor that rests on one, or itself changes by over 10%, or whose best doping isn't settled.", "The undoped values hang on the gap, and the coefficient above all on the assumption that electrons and holes have the same relaxation time. At 600 and 900 K the two sets disagree even in its sign, so the bands alone don't settle it. At 300 K they hold only for a perfect crystal, since a real one's defects can outnumber so few carriers.", "The remaining notes are on the crystal's structure and ground state.", "In r²SCAN, a gap as narrow as this crystal's is often half the real one, or less."]}, "run_times": {"this_property": ["r²SCAN+SOC single point with band energies, 8 runs (20 atoms, 54 k-points): from 34 s (bands at 26 k-points) to 5.4 min (bands at 187 k-points) on 16 vCPUs, summing to 16 min.", "BoltzTraP2, band interpolation and Boltzmann transport, 3 runs (20 atoms, 15 bands): from 18 s to 27 s (both of those: 808 irreducible k-points) on 4 vCPUs (Intel Xeon), summing to 68 s.", "BoltzTraP2, band interpolation and search for valleys (20 atoms, 15 bands, 251 irreducible k-points): 4 s on 4 vCPUs (AMD EPYC).", "Together these used 4.3 vCPU-hours."]}}